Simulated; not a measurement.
{"fragment": "CH3OH", "formula": "CH4O", "covered_by": "hfac*, 3 in the cell, or 1.6 a nm²", "abbreviations": {"hfac": "hexafluoroacetylacetonate, C5HO2F6"}, "face": "Ir(211)", "about": "Part of a network of reactions for the thermal atomic layer deposition of Ir on itself. The slab was cut from the crystal at rev-vdW-DF2's lattice (a = 3.859 Å), and is 8.5 Å thick, with its lowest 50% of atoms held. It has (111) terraces three atoms wide, between (100) steps. In rev-vdW-DF2's tests of this slab with Cl, CO and an adatom, a finer k-mesh than the energies' moved an energy of adsorption by up to 0.008 eV (0.4%), a wider cell (where the site was the same) by 0.009 eV (0.5%), and more held layers by 0.02 eV (1.2%), where the percentages are of those energies' mean size.", "method": "Plane-wave PAW DFT in our DFT code. rev-vdW-DF2 made the structures and vibrations, from starts that learned potentials proposed, and r²SCAN+rVV10, optB88-vdW and RPBE are single points on those structures. optB88-vdW is close kin to rev-vdW-DF2, so their agreement shows little. RPBE has no dispersion, so it binds large fragments too weakly, to the slab and to each other. A star marks what is adsorbed. Energies are electronic, with no zero-point energy unless they say so. PET-MAD ran with D3 dispersion. The slab is Ir120, with its lowest 60 atoms held, in a cell of 1.82 nm² by 27.5 Å, with a dipole correction. Its k-mesh is 2×2 shifted for structures and 2×2 shifted for energies, which are extrapolated from a Gaussian smearing of 0.2 eV. Each energy had a search for lower electronic states. rev-vdW-DF2's also tested for a magnet, and the other methods have spin only where it found one. In a bond or a structure the slab's atoms are marked (s) and the layer's (l), and z is from the slab's highest atom under the layer alone. Atoms count as bonded within 1.22 times the sum of their covalent radii plus 0.1 Å, and hollows of different stacking aren't told apart. Wavenumbers are with the slab held still, so by the reduced mass the stretch of a bond to one of its atoms is too low, by up to about half where that atom is much the lighter. The layer is held still too, so the stretch of a heavy atom's bond to one of its light atoms can be several times too low. The layer's copies are spectators, and whatever the equation names is added to them. Every structure has that same count, which stay whole on the slab but are arranged anew, and its energy is taken against the layer alone, as its own search arranged it, which needn't be the lowest way. What is added can squeeze the spectators into the rest of a small cell, which can cost more than on a wide face at this coverage. Only a metal atom that is added, bare or in a complex, may bond to spectators, and not if one of its ligands is their like. Any other bond to one counts as another species, and so as another step. Whether such a layer would form, or last at a process's temperature, isn't tested here.", "the_layer_alone_in_rev-vdW-DF2": {"copies_by_their_bonds": {"C to 1 Ir (×2); O to 1 Ir (×2)": 2, "C to 1 Ir (×2); O to 1 Ir": 1}}, "known_errors": ["Against 9 binding energies of H, O and small molecules on Ru, Rh and Ir, derived from measurements, the mean absolute error was 0.33 eV (29% of the mean size) in rev-vdW-DF2, 0.49 (43%) in r²SCAN+rVV10, 0.33 (29%) in optB88-vdW and 0.29 (25%) in RPBE. In rev-vdW-DF2, all of them were too strong. RPBE's error is mostly that of NH₃ and two alkanes, which it binds too weakly or not at all. In rev-vdW-DF2, 7 differences between them of over 0.2 eV (0.61 on average) were 25% off, and 100% had the right sign. So rev-vdW-DF2 missed our pass mark (0.2 eV and 25%, with differences under 50% off and 85% right in sign). Trends between faces are barely tested. No measured case had a halogen, a precursor or a large ligand, or was on Mo or a compound.", "That check is of clean faces. Among spectators only two values were checked, water's binding among O on Ru and CO's barrier to burning among O on Rh (with 0.44 of a layer, against the measured 0.5), and the mean absolute error was 0.18 eV (20% of the mean size) in rev-vdW-DF2, 0.33 (37%) in r²SCAN+rVV10, 0.18 (21%) in optB88-vdW and 0.27 (30%) in RPBE. These are too few for a pass.", "A lower arrangement may exist. A fragment that is no step's reactant has seldom had such a start.", "Of 161 random states and tops on covered faces, a search twice as long from another seed found one lower by over 0.1 eV for 29 (18%), by 1.12 eV at most, and only a higher one for 25. It found one for 1 of the 2 that had none.", "In 14 random cases with no spin in the narrower cells, VASP's r²SCAN+rVV10 gave the saddles' heights over their two ends within 0.008 eV of this program's on average (1.0% of their mean size), and 0.04 eV at worst."], "search": "The learned potential PET-MAD relaxed 56 starts, and then 32 changes to the lowest. Some were set aside, as a spectator broke up (1 start). Another learned potential relaxed the lowest again. DFT relaxed 6 of the proposed structures. The given state is from one that was taken from the path of a step.", "reaction": "CH3OH(g) → CH3OH*", "its_energy_eV": {"covered": {"rev-vdW-DF2": -1.54, "r²SCAN+rVV10": -1.76, "optB88-vdW": -1.54, "RPBE": -0.8, "range": "0.96 eV, 68% of their mean size (0.22 eV without RPBE)", "signs": "agree"}, "clean": {"rev-vdW-DF2": -0.92, "r²SCAN+rVV10": -1.11, "optB88-vdW": -0.93, "RPBE": -0.27}}, "rise_from_the_clean_face_eV": {"rev-vdW-DF2": -0.62, "r²SCAN+rVV10": -0.64, "optB88-vdW": -0.6, "RPBE": -0.53, "range": "0.11 eV, 18% of their mean size (0.04 eV without RPBE)", "signs": "agree"}, "in_rev-vdW-DF2": {"bonded": "O to 1 Ir", "bonded_on_the_clean_face": "O to 1 Ir", "bonds_to_the_slab_Å": {"O5–Ir(s)": [2.16]}, "own_bonds_Å": {"C1–H2": 1.1, "C1–H3": 1.1, "C1–H4": 1.1, "C1–O5": 1.46, "O5–H6": 0.99}, "bader_charge_e": 0.15, "bader_charges_e": {"C1": 0.43, "H2": 0.05, "H3": 0.05, "H4": 0.05, "O5": -1.04, "H6": 0.61}, "work_function_eV": {"the_layer_alone": 5.92, "with_it": 5.48}, "wavenumbers_cm-1": "51 95 146 168 211 336 705 949 1092 1131 1355 1411 1428 1441 2947 3035 3047 3383", "to_the_nearest_spectators_Å": ["H6–O(l) 1.87", "H4–F(l) 2.78", "H2–F(l) 4.01"], "structure_Å": "C1 0.00 0.00 2.89; H2 0.48 -0.97 2.71; H3 0.10 0.28 3.95; H4 -1.06 -0.03 2.59; O5 0.73 0.98 2.10; H6 0.41 1.88 2.32; Ir(s) 0.83 0.78 -0.05; O(l) 0.03 3.68 1.97; F(l) -3.28 1.57 2.12; F(l) -1.79 -4.18 1.94"}, "notes": ["Some of the clean face's values are from a cell of another width."], "run_times": ["a search for a fragment's layers with the learned potential PET-MAD (218 atoms): 7,757 s on 16 vCPUs (AMD EPYC).", "anneals by molecular dynamics, and relaxations with a learned potential, and not DFT (162 atoms): 133 s on one shared H100.", "relaxations with a learned potential, and not DFT, 2 runs (162 to 168 atoms): 2 to 3 s each on one shared H100.", "rev-vdW-DF2 relaxation of a slab in our DFT code, 10 runs (162 to 168 atoms): 190 to 2,643 s each on 16 vCPUs (AMD EPYC, Intel Xeon).", "rev-vdW-DF2 single point on a slab in our DFT code, with a search for lower electronic states, 4 runs (162 to 168 atoms): 148 to 1,194 s each on 16 vCPUs (AMD EPYC, Intel Xeon).", "a search for a fragment's poses with the learned potential PET-MAD (126 atoms): 439 s on 16 vCPUs (AMD EPYC).", "a search for a fragment's poses among spectators with the learned potential PET-MAD (168 atoms): 1,557 s on 16 vCPUs (Intel Xeon).", "r²SCAN+rVV10 single point on a slab in our DFT code, with a search for lower electronic states, 2 runs (162 to 168 atoms): 319 to 546 s each on 16 vCPUs (AMD EPYC, Intel Xeon).", "optB88-vdW single point on a slab in our DFT code, with a search for lower electronic states, 2 runs (162 to 168 atoms): 113 to 447 s each on 16 vCPUs (AMD EPYC, Intel Xeon).", "RPBE single point on a slab in our DFT code, with a search for lower electronic states, 2 runs (162 to 168 atoms): 130 to 260 s each on 16 vCPUs (AMD EPYC, Intel Xeon).", "rev-vdW-DF2 force constants of an adsorbate by finite differences in our DFT code (168 atoms): 5,852 s on 16 vCPUs (Intel Xeon)."]}